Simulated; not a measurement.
{"formula": "C14H16NiO2P2Se4", "space_group": "P-1", "property": "Bader charges", "method": {"name": "r²SCAN+rVV10, with Bader's analysis of the density", "program": "our DFT code", "known_error": "In our tests on over 100 crystals, our DFT code's and VASP's mean charges of an element differed by 0.01 e in the median, and by about 0.3 e at most, in perchlorates, where our DFT code's match a calculation with all the electrons."}, "notes": ["Sites are numbered by element in the order of the structure's list, and are given only where an element's atoms differ by 0.05 e or more.", "A Bader charge is not an oxidation state: in a salt it's usually smaller, and in an alloy it also counts how the atoms share the space.", "Our own script averages the atoms' charges, and gives any maximum of the density on a bond between two like atoms of a non-metal or metalloid to those atoms."], "caution": "The crystal's structure or ground state is in some doubt; see the notes after the results.", "values": {"mean_charges_e": {"Ni": 0.42, "H": 0.07, "C": -0.07, "P": 1.86, "O": -1.36, "Se": -0.39}, "charges_of_unlike_sites_e": {"C1": 0.39, "C2": -0.03, "C3": -0.71, "C4": -0.02, "C5": -0.02, "C6": -0.04, "C7": -0.04}, "mean_basin_volumes_Å3": {"Ni": 15.3, "H": 6.5, "C": 11.1, "P": 9.5, "O": 15.3, "Se": 33.6}}, "structure": {"cell": {"a": 7.114, "b": 8.032, "c": 8.937, "alpha": 70.41, "beta": 72.2, "gamma": 86.44}, "sites": [["Ni", "1a", 0, 0, 0], ["H", "2i", 0.0166, 0.2507, 0.3249], ["H", "2i", 0.072, 0.4431, 0.1446], ["H", "2i", 0.1591, 0.6766, 0.7885], ["H", "2i", 0.128, -0.0048, 0.6635], ["H", "2i", 0.2969, 0.8944, 0.423], ["H", "2i", 0.3798, 0.5204, 0.3778], ["H", "2i", 0.4561, 0.5795, 0.8623], ["H", "2i", 0.4944, 0.8931, 0.8381], ["C", "2i", 0.0455, 0.6354, 0.7479], ["C", "2i", 0.2199, 0.087, 0.5477], ["C", "2i", 0.2433, 0.263, 0.5354], ["C", "2i", 0.3139, 0.0311, 0.4136], ["C", "2i", 0.3617, 0.3837, 0.388], ["C", "2i", 0.4308, 0.1514, 0.2661], ["C", "2i", 0.4539, 0.3268, 0.2533], ["P", "2i", 0.1222, 0.3244, 0.7158], ["O", "2i", 0.1346, 0.5345, 0.6385], ["Se", "2i", 0.1734, 0.7935, 0.156], ["Se", "2i", 0.2563, 0.2131, 0.9139]], "relaxed_in": "r²SCAN+rVV10", "starting_structure": "a measured one from the Crystallography Open Database"}, "ground_state": {"method": "r²SCAN+rVV10", "program": "our DFT code", "energy_above_hull_meV_per_atom": 158, "magnetic_order": "none"}, "notes_on_the_results": {"notes": ["The remaining notes are on the crystal's structure and ground state.", "In our tests on crystals of molecules, so narrow a gap in r²SCAN+rVV10 was typically 40 to 50% narrower than HSE06's."]}, "run_times": {"this_property": ["Our DFT code, r²SCAN+rVV10 single point with Bader charges (39 atoms, 96 k-points): 36 s on 16 vCPUs (AMD EPYC)."]}}